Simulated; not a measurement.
{"formula": "LaInO3", "space_group": "Pnma", "property": "relaxed structure and ground state", "method": {"name": "optB86b-vdW", "program": "VASP 6.6.1", "in_general": "The crystal is relaxed with density functional theory in VASP, a plane-wave PAW code, using optB86b-vdW, a nonlocal van der Waals functional, with spin. DFT starts from a learned potential's guess (PET-MAD or PET-OMat) where that lies near the starting structure, and from the starting structure too where the guess goes far. A few collinear magnetic orders are tried wherever a moment survives, and the relaxation keeps the starting symmetry unless such an order lowers it. All this is at 0 K, for perfectly ordered crystals, without zero-point energy, spin–orbit coupling or a Hubbard U. VASP gives the energies, forces and stresses, and our own optimiser moves the atoms and the cell, with the stress corrected for the finite cutoff."}, "values": {"volume_Å3_per_atom": 14.13, "density_g_per_cm3": 7.09, "formation_energy_eV_per_atom": -2.691, "band_gap_eV": 2.87, "least_direct_gap_eV": 2.87, "magnetic_order": "none"}, "structure": {"cell": {"a": 5.974, "b": 8.255, "c": 5.731}, "sites": [["La", "4c", 0.0561, 0.25, 0.4835], ["In", "4a", 0, 0, 0], ["O", "4c", 0.4524, 0.25, 0.6168], ["O", "8d", 0.1968, 0.5614, 0.6938]], "relaxed_in": "optB86b-vdW", "starting_structure": "a measured one from the Crystallography Open Database", "before_relaxation": {"space_group": "Pnma", "cell": {"a": 5.94, "b": 8.216, "c": 5.723}, "sites": [["La", "4c", 0.0551, 0.25, 0.4831], ["In", "4a", 0, 0, 0], ["O", "4c", 0.471, 0.25, 0.615], ["O", "8d", 0.209, 0.5623, 0.692]]}}, "measured": ["Measured at 295 K: a = 5.940 Å, b = 8.216 Å and c = 5.723 Å (Park et al., Acta Crystallographica C, 2003; COD 2013696). The relaxed volume is 1.2% larger. In the measured cell, the relaxed fractional coordinates put every atom within 0.12 Å of its measured place."], "notes_on_the_results": {"notes": ["Relaxed LaInO₃: space group Pnma, 20 atoms in the primitive cell, 14.13 Å³ per atom, 7.09 g/cm³", "Neighbours: La has 8 O at 2.37 to 2.96 Å [1 more O at 3.50 Å]. In has 6 O (2 at 2.17, 2 at 2.18 and 2 at 2.19 Å) [InO₆ octahedron]. O1 has 2 In at 2.19 Å and 2 La at 2.37 and 2.49 Å. O2 has 2 In at 2.17 and 2.18 Å and 3 La (1 at 2.40, 1 at 2.71 and 1 at 2.96 Å). The shortest La–In distance is 3.36 Å.", "Formation energy: −2.691 eV per atom, from double hcp La (space group P6_3/mmc), tetragonal In (space group I4/mmm) and O₂ molecules.", "Magnetism: no moments survive from a start with parallel spins.", "Band gap (optB86b-vdW): 2.87 eV, direct, at Γ."]}, "run_times": {"this_calculation": ["VASP, optB86b-vdW single point, 2 runs (20 atoms): 2.2 min (24 k-points, spin-polarised, light settings) and 9.5 min (72 k-points) on 32 vCPUs.", "The learned potential PET-OMat, finite-difference Hessian to precondition DFT's relaxation (20 atoms): 11 s on 4 vCPUs (Intel Xeon).", "VASP, optB86b-vdW relaxation (20 atoms, 24 k-points, 3 steps): 4.3 min on 32 vCPUs (AMD EPYC).", "VASP, optB86b-vdW single point with band energies (20 atoms, 36 k-points, bands at 76 k-points): 24 min on 32 vCPUs (Intel Xeon).", "Together these used 21 vCPU-hours."]}}